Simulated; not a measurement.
{"formula": "YCo2CmO6", "space_group": "Pmc2_1", "property": "effective masses", "method": {"name": "r²SCAN+U without spin–orbit coupling or phonons, as the bare bands' conductivity masses, averaged over each edge's carriers at 300 K", "program": "The DFT code and BoltzTraP2 26.3.1"}, "notes": ["A carrier's mass is the harmonic mean over directions.", "The distance to the next band is the least at one k-point, among the states within 0.1 eV of the edge.", "The masses are averaged over magnetic domains.", "The moments are held in their order, which a real crystal may have lost at 300 K. Another order, even of nearly the same energy, can halve or double a heavy mass.", "These masses can depend strongly on the U, and with the same U two codes differed by a quarter in one of our tests. Real carriers in such a crystal may hop as small polarons, which are left out.", "In reality an actinide's 5f bands are much changed by spin–orbit coupling and by correlation, which are left out, so the figures for any edge that is made of them are only a rough guide.", "Coordinates of k are in the reciprocal axes of the conventional cell.", "The remaining notes are on the crystal's structure and ground state.", "Nearly all the compounds of Cm from which the hull is built are copies of like elements' compounds, so a missing competing phase is likelier than usual.", "In our tests on oxides, the gap in r²SCAN with a U missed measured ones by 0.5 eV on average, and was about as often too wide as too narrow.", "With spin–orbit coupling a gap in r²SCAN+U is usually too narrow, so it needn't be nearer the real one than the gap without.", "r²SCAN+U can choose the wrong magnetic order, or give one to a crystal that really has none."], "caution": "Some of these results are doubtful; see the notes after them.", "structure": {"cell": {"a": 7.485, "b": 5.241, "c": 5.417}, "sites": [["Y", "2a", 0, 0.2348, 0], ["Co", "4c", 0.2455, 0.2512, 0.4381], ["Cm", "2b", 0.5, 0.2629, 0.8829], ["O", "2a", 0, 0.3449, 0.4108], ["O", "2b", 0.5, 0.1706, 0.4531], ["O", "4c", 0.1973, 0.0474, 0.7319], ["O", "4c", 0.2886, 0.4506, 0.1425]], "relaxed_in": "r²SCAN+U (U = 2.3 eV on Co)", "starting_structure": "a guess, made by putting other elements into another crystal's structure, with its cell estimated from like compounds, by learned potentials and a fit to DFT's volumes"}, "values": {"electron_mass_mₑ": 1.2, "electron_masses_by_direction_mₑ": {"along a": 0.67, "along b": 2.0, "along c": 2.1}, "electron_density_of_states_mass_mₑ": 1.4, "effective_density_of_conduction_states_at_300_K_per_cm3": 4.2e+19, "conduction_bottom_at": "Γ", "distance_to_the_next_conduction_band_of_its_spin_eV": 0.03, "hole_mass_mₑ": 8.4, "hole_masses_by_direction_mₑ": {"along b": 4.0, "along c": 14, "along a": 26}, "hole_density_of_states_mass_mₑ": 8.9, "effective_density_of_valence_states_at_300_K_per_cm3": 6.6e+20, "valence_top_at": "near k = (0.46, 0.06, 0.29)", "distance_to_the_next_valence_band_of_its_spin_eV": 0.08}, "ground_state": {"method": "r²SCAN+U", "program": "dft", "energy_above_hull_meV_per_atom": 28, "magnetic_order": "antiferromagnetic"}, "notes_on_the_results": {"notes": ["The gap of these bands, 1.25 eV, is well under HSE06's, 2.62, so their edges may be other states than the real ones, or have other shapes."], "on_the_method": {"known_error": "We have no test on magnets or on bands as narrow as its holes', whose masses depend strongly on the functional and the U, and whose real carriers often hop as small polarons."}}, "run_times": {"this_property": ["r²SCAN+U single point with band energies, 6 runs (20 atoms, 200 k-points, spin-polarised): from 3.8 min (bands at 1 k-point) to 7.6 min (bands at 297 k-points) on 16 vCPUs (Intel Xeon), summing to 36 min.", "BoltzTraP2, band interpolation and Boltzmann transport (20 atoms, 14 bands, 590 irreducible k-points): 9 s on 4 vCPUs (Intel Xeon).", "Together these used 9.5 vCPU-hours."]}}